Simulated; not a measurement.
{"formula": "LiTi2O4", "space_group": "Fd-3m", "property": "sound speeds, the Debye temperature, and rough estimates of the thermal conductivity", "method": {"name": "Christoffel's equation for sound, starting from the crystal as relaxed in BLYP", "program": "dft", "run_in": "BLYP", "by_quantity": ["Debye temperature, longitudinal speed of sound, transverse speed of sound: BLYP, from the elastic constants"], "in_general": "The elastic constants, from strained cells in the ground state's own method, give the speeds and the Debye temperature. Cahill's model gives the conductivity of a glass, and Slack's formula a rough one for the crystal, with no scattering calculated and the anharmonicity guessed from Poisson's ratio. In our test on 51 measured crystals, with r²SCAN's elastic constants, Slack's was typically off by a factor of 2.6, either way. The ground state's own program gives the stresses. Our own scripts fit the elastic constants to them, and apply the published formulas."}, "structure": {"origin_choice": 2, "cell": {"a": 8.521}, "sites": [["Li", "8a", 0.125, 0.125, 0.125], ["Ti", "16d", 0.5, 0.5, 0.5], ["O", "32e", 0.2629, 0.2629, 0.2629]], "relaxed_in": "BLYP", "starting_structure": "a measured one from the Crystallography Open Database"}, "values": {"longitudinal_sound_speed_of_a_polycrystal_in_km/s": 7.76, "shear_sound_speed_of_a_polycrystal_in_km/s": 4.38, "Debye_mean_of_the_sound_speeds_in_km/s": 4.85, "highest_sound_speed_in_any_direction_in_km/s": 8.11, "lowest_sound_speed_in_any_direction_in_km/s": 3.78, "acoustic_impedance_of_a_polycrystal_in_MRayl": 27.8, "Debye_temperature_from_the_elastic_constants_in_K": 648, "least_lattice_thermal_conductivity_at_300_K_by_Cahill's_model_in_W/(m_K)": 1.41, "lattice_thermal_conductivity_at_300_K_by_Slack's_formula_in_W/(m_K)": null}, "notes_on_the_results": {"notes": ["Sound, from the elastic constants by the DFT code's BLYP: in a polycrystal 7.76 km/s lengthwise and 4.38 in shear, from a bulk modulus of 124 GPa, a shear modulus of 68.6 GPa and a density of 3.58 g/cm³. Its acoustic impedance is 27.8 MRayl.", "The three waves' speeds in km/s are 7.33, 4.83 and 4.83 along a. Over all directions they range from 3.78 to 8.11.", "Debye temperature: 648 K, from a mean speed of 4.85 km/s, which is over the single crystal's directions and weights the slowest waves most.", "Cahill's model gives 1.41 W/(m K) at 300 K for the conductivity that its lattice would have as a glass, which is roughly the least that it could have.", "In BLYP it is a metal, whose electrons carry and scatter heat, so Slack's estimate is left out."]}, "run_times": {"this_calculation": ["BLYP relaxation in a fixed cell for the elastic constants, 2 runs (14 atoms, 11×11×11 k-mesh): 54 s (5 steps) and 61 s (6 steps) on 16 vCPUs (Intel Xeon)."]}}